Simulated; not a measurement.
{"formula": "C12H10MgO5S", "space_group": "C2/c", "property": "point defect", "of": {"defect": "H vacancy", "site": ["H", "8f", 0.1946, 0.3123, 0.1996]}, "method": {"name": "HSE06 supercell at one k-point, with the atoms held where r²SCAN+rVV10 left them after a search in PBEsol, and corrected for its size", "program": "VASP 6.6.1, with our DFT code for the band gap and the permittivities, and pydefect 0.10.1 for the correction"}, "notes": ["The remaining notes are on the crystal's structure and ground state.", "The gap in r²SCAN+rVV10 is typically 20 to 30% too narrow, by our tests."], "caution": "Some of these results are doubtful; see the notes after them.", "structure": {"cell": {"a": 12.557, "b": 18.567, "c": 5.943, "beta": 113.77}, "sites": [["Mg", "4e", 0, 0.0246, 0.25], ["H", "8f", 0.0173, 0.1642, 0.1398], ["H", "8f", 0.0685, 0.3651, 0.4327], ["H", "8f", 0.1364, 0.1075, 0.7157], ["H", "8f", 0.1946, 0.3123, 0.1996], ["H", "8f", 0.2361, 0.4464, 0.5176], ["C", "8f", 0.1206, 0.335, 0.8118], ["C", "8f", 0.1325, 0.3721, 0.6192], ["C", "8f", 0.1893, 0.0739, 0.0919], ["C", "8f", 0.2024, 0.1124, 0.9011], ["C", "8f", 0.2033, 0.3427, 0.0522], ["C", "8f", 0.2264, 0.4174, 0.6665], ["O", "4e", 0, 0.1319, 0.25], ["O", "8f", 0.0213, 0.2396, 0.9747], ["O", "8f", 0.0985, 0.0308, 0.0469], ["S", "4e", 0, 0.721, 0.25]], "relaxed_in": "r²SCAN+rVV10", "starting_structure": "a measured one from the Crystallography Open Database"}, "values": {"host_band_gap_eV": 4.18, "stable_charges": [0, -1], "transition_levels": [{"charges": "0/-1", "above_valence_band_eV": 2.95, "below_conduction_band_eV": 1.23}]}, "ground_state": {"method": "r²SCAN+rVV10", "program": "our DFT code", "energy_above_hull_meV_per_atom": 212, "magnetic_order": "none"}, "notes_on_the_results": {"notes": ["Charges from +3 to −1 were calculated, in a supercell of 116 atoms whose images lie 11.4 Å apart. There, at one mean-value k-point, away from Γ, VASP relaxed eleven defect structures with PBEsol, and then, with r²SCAN+rVV10, the best at each charge that the defect held. A relaxation stops, often at its first step in the second functional, once it is predicted to gain under 4 meV more in the first or 8 meV in the second, and that gain is counted. One that runs out of steps may have up to 50 meV left. The size correction (after Kumagai and Oba) uses a static permittivity of 3.4 to 4.6 by axis. Of two sites it is on the one that is lowest at a charge of +1, by 0.06 eV in PBEsol. Its other charges were started only there, and on another site its levels may differ. Of the five sites that H has, only three were calculated.", "VASP then ran HSE06 on two of the defect's structures and on the perfect cell, with the atoms held. Those are the states that were stable in r²SCAN or might become so, and the hybrid hasn't tested any other charge. The valence-band top is the perfect cell's highest level, moved by r²SCAN's step from its k-point to the true top, and the gap of 4.2 eV is HSE06's by our DFT code.", "As the Fermi level rises through the gap, the defect's charge goes from 0 to −1. (0/−1) lies 2.95 eV above the valence-band top and 1.23 eV below the conduction-band bottom. No positive state was found to be stable in the gap.", "Counting from the valence-band top, the study from r²SCAN+rVV10's energies, in the same gap, has (0/−1) at 2.96 eV.", "At a charge of 0, with one unpaired electron and 75% of the atoms' spin on one C, its nearest C (at first 1.08 Å away) moves about 0.05 Å outwards. At a charge of −1, its nearest C (at first 1.08 Å away) moves about 0.05 Å inwards.", "It didn't settle on every site, so a lower one may have been missed.", "HSE06 often makes so wide a gap too narrow, by a few tenths of an eV or, in the widest, by over 2 eV, so levels may lie further from one edge or both than is given, and one just inside the true gap may be missed."], "on_the_method": {"known_error": "This sort of defect wasn't checked systematically, but donors' levels deeper than 0.1 eV were 0.3 eV from measured ones on average, and anion vacancies' 0.5 eV."}}, "run_times": {"this_property": ["Our DFT code, r²SCAN single point, 2 runs (58 atoms): 7 s (16 k-points) and 17 s (72 k-points) on 16 vCPUs (AMD EPYC).", "Our DFT code, r²SCAN single point with band energies, 3 runs (58 atoms, 16 k-points): from 14 s (bands at 25 k-points) to 50 s (bands at 64 k-points) on 16 vCPUs, summing to 91 s.", "Our DFT code, HSE06 single point with band energies (58 atoms, 10 k-points, bands at 6 k-points): 4.1 min on 16 vCPUs (AMD EPYC).", "Our DFT code, r²SCAN single point with band energies (58 atoms, 45 k-points, bands at 4 k-points): 13 s on 16 vCPUs (AMD EPYC).", "Our DFT code, r²SCAN DFPT Γ-point phonons, permittivity and Born charges with their ground state (58 atoms, 16 k-points, further k-points of its own for the field's response): 2.2 min on 16 vCPUs (AMD EPYC).", "pydefect, finite-size charge corrections, 10 runs: 2 to 3 s each on 4 vCPUs, summing to 24 s.", "Its runs, timed or not, include those on the perfect crystal, and the semilocal search for the defect's structures."]}}